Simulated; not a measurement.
{"formula": "Zr2CuGe2", "space_group": "C2/m", "property": "plasma frequency and Fermi velocity", "method": {"name": "r²SCAN", "program": "The DFT code and BoltzTraP2 26.3.1", "known_error": "In our tests on 28 metals, its plasma frequencies missed the measured ones by 13% in the median and were mostly too high, most of all in the magnets Fe and FeSn, at 1.7 and 2.6 times the measured."}, "notes": ["BoltzTraP2 interpolated the bands from 326 irreducible k-points. The sums over the Fermi surface are at 300 K, without spin–orbit coupling. The plasma frequency is Drude's, unscreened. All electrons are taken to have one mean free path λ, which isn't calculated. Correlations that make electrons heavier are left out."], "structure": {"cell": {"a": 10.166, "b": 3.907, "c": 9.754, "beta": 117.25}, "sites": [["Zr", "4i", 0.0076, 0, 0.175], ["Zr", "4i", 0.1919, 0, 0.6073], ["Cu", "4i", 0.2917, 0, 0.1593], ["Ge", "4i", 0.3534, 0, 0.9347], ["Ge", "4i", 0.4692, 0, 0.6124]], "relaxed_in": "r²SCAN", "starting_structure": "a calculated one from the Alexandria database"}, "values": {"plasma_frequency_eV": 3.16, "rms_fermi_velocity_1e5_m_per_s": 3.81, "resistivity_times_mean_free_path_1e-16_ohm_m2": 20.0, "lowest_plasma_frequency_eV": 2.74, "highest_plasma_frequency_eV": 3.69, "resistivity_times_mean_free_path_along_best_axis_1e-16_ohm_m2": 15.4, "resistivity_times_mean_free_path_along_worst_axis_1e-16_ohm_m2": 24.1}, "ground_state": {"method": "r²SCAN", "program": "dft", "energy_above_hull_meV_per_atom": 16, "magnetic_order": "none"}, "notes_on_the_results": {"notes": ["The plasma frequency is 3.69 eV at 8° from c, 2.96 at 8° from the normal to the bc plane and 2.74 along b, with a root mean square of 3.16. On their own k-mesh, these sums have 0.45 states per eV and atom at the Fermi level.", "The resistivity times λ is 15.4 × 10⁻¹⁶ Ω m² at 4° from c, 23.0 at 4° from the normal to the bc plane and 24.1 along b, with a harmonic mean of 20.0."]}, "run_times": {"this_property": ["r²SCAN single point with band energies, 3 runs (10 atoms, 288 k-points): from 15 s (bands at 134 k-points) to 21 s (bands at 320 k-points) on 16 vCPUs (AMD EPYC), summing to 52 s.", "BoltzTraP2, band interpolation and Boltzmann transport, 2 runs (10 atoms, 6 bands): 3 s (134 irreducible k-points) and 4 s (326 irreducible k-points) on 4 vCPUs (AMD EPYC).", "Together these used 14 vCPU-minutes."]}}